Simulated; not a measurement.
{"formula": "La6CN3F2", "space_group": "C2/m", "property": "plasma frequency and Fermi velocity", "method": {"name": "r²SCAN", "program": "The DFT code and BoltzTraP2 26.3.1", "known_error": "In our tests on 28 metals, its plasma frequencies missed the measured ones by 13% in the median and were mostly too high, most of all in the magnets Fe and FeSn, at 1.7 and 2.6 times the measured."}, "notes": ["BoltzTraP2 interpolated the bands from 744 irreducible k-points. The sums over the Fermi surface are at 300 K, without spin–orbit coupling. The plasma frequency is Drude's, unscreened. All electrons are taken to have one mean free path λ, which isn't calculated. Correlations that make electrons heavier are left out."], "structure": {"cell": {"a": 6.47, "b": 11.249, "c": 6.564, "beta": 109.51}, "sites": [["La", "4i", 0.2368, 0, 0.7387], ["La", "8j", 0.249, 0.1604, 0.2688], ["C", "2a", 0, 0, 0], ["N", "2d", 0, 0.5, 0.5], ["N", "4h", 0, 0.1584, 0.5], ["F", "4g", 0, 0.331, 0]], "relaxed_in": "r²SCAN", "starting_structure": "a calculated one from the Alexandria database"}, "values": {"plasma_frequency_eV": 3.9, "rms_fermi_velocity_1e5_m_per_s": 5.78, "resistivity_times_mean_free_path_1e-16_ohm_m2": 19.3, "lowest_plasma_frequency_eV": 3.7, "highest_plasma_frequency_eV": 4.08, "resistivity_times_mean_free_path_along_best_axis_1e-16_ohm_m2": 18.5, "resistivity_times_mean_free_path_along_worst_axis_1e-16_ohm_m2": 20.5}, "ground_state": {"method": "r²SCAN", "program": "dft", "energy_above_hull_meV_per_atom": 25, "magnetic_order": "none"}, "notes_on_the_results": {"notes": ["The plasma frequency is 4.08 eV at 10° from a, 3.90 along b and 3.70 at 10° from the normal to the ab plane, with a root mean square of 3.90. On their own k-mesh, these sums have 0.33 states per eV and atom at the Fermi level.", "The resistivity times λ is 18.5 × 10⁻¹⁶ Ω m² at 14° from a, 18.9 along b and 20.5 at 14° from the normal to the ab plane, with a harmonic mean of 19.3."]}, "run_times": {"this_property": ["r²SCAN single point with band energies, 5 runs (12 atoms, 6×6×6 k-mesh): from 19 s (bands at 100 k-points) to 36 s (bands at 744 k-points) on 16 vCPUs (AMD EPYC), summing to 2.1 min.", "BoltzTraP2, band interpolation and Boltzmann transport, 3 runs (12 atoms, 5 bands): from 4 s (100 irreducible k-points) to 6 s (744 irreducible k-points) on 4 vCPUs (AMD EPYC), summing to 14 s.", "Together these used 35 vCPU-minutes."]}}